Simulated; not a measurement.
{"film": "amorphous In–Ga–Zn oxide (In:Ga:Zn = 3:1:2)", "defect": "one added H", "method": "Plane-wave PAW DFT in VASP 6.6.1, with the potentials In_d, Ga_d_GW, Zn, O and H, at 450 eV, in a periodic amorphous cell of about 72 metal atoms, made self-consistent at the one k-point (¼, ¼, ¼). Each run begins with a rough one in PBEsol, which in a charged cell gives a BRMIX warning, as it starts from neutral atoms. Every run is a single point at a structure that r²SCAN relaxed in our DFT code, in a cell that a learned potential had quenched. A defect's structure is a minimum from a search about one site. It needn't be the lowest there, nor its charge the stable one. The cell has one defect for about 100 O, and a uniform background cancels any charge. Its O are matched to the perfect film's by the least movement, which also names any vacant site, and a distance from the defect is from the nearest of that site and its H. r²SCAN and LAK are meta-GGAs, and HSE06 is a screened hybrid. A hyperfine coupling, as ESR or ENDOR sees it, is between the cell's one unpaired electron and a nucleus, with the atoms at rest, scalar relativity and no spin–orbit coupling. It has an isotropic (Fermi contact) part and a dipolar one, and its principal values include both. The core's polarisation is included for O, and left out for the metals. The nuclear g-factors are 5.586 for ¹H, −0.758 for ¹⁷O, 1.231 for ¹¹⁵In, 1.344 for ⁶⁹Ga and 0.350 for ⁶⁷Zn, from PySCF's table. An atom's spin is that within its own sphere, so the atoms' spins add up to less than one, and H's small sphere holds only about 37% of a neutral H atom's. The spread is the share of the atoms over which the spin lies, by the participation ratio of their spins' sizes. The pattern's standard deviation is that in field of all the ESR lines together, resolved splittings included, from the couplings of all the cell's In, Ga and H, taken as those isotopes, over all directions, at a g of 2 and in a much greater field. It isn't one line's width, and where one nucleus gives most of it, ESR may see separate lines. In, Ga and Zn count as bonded to O within 2.65, 2.35 and 2.5 Å, and to H within 2.45, 2.2 and 2.25, and H to O within 1.3.", "film's_making": "The film is modelled by 7 cubic, periodic and stoichiometric cells of 168 atoms, with no surface and no hydrogen of their own. A learned potential cooled each from a melt, at 10 K/ps from 1,900 to 700 K, at no pressure. 1 more of this film's cells was dropped for beginning to crystallise. r²SCAN relaxed the cells to zero pressure, though a cube keeps a shear stress of about 1 GPa, and aged them: it put a vacancy (neutral, and +2) or a proton at each O, or a hydride beside each metal atom, relaxed, undid that and relaxed again, and kept any form that was over 0.04 eV lower with no O–O or metal–metal bond. A wider search can still find lower ones. A sputtered or ALD film isn't made so, and its structure may differ.", "known_errors": "Such a form is almost never the stable one, and many sites have none. Of about 2,100, 99% lay over the mean of the two neighbouring charges in HSE06, and a neutral H atom by 1.7 to 3.2 eV. In eight small radicals in r²SCAN, each element's largest principal values were on average within 3% of those of PySCF with all electrons. In another, whose spin lies in a p orbital of O, r²SCAN's isotropic part there was 50% too large, and HSE06's 4%. At a Zn with spin in its d shell, the core's term that is left out can exceed the isotropic coupling. In six defects' cells in r²SCAN, four k-points moved the largest isotropic coupling by at most 3%, though in three the gap closed, so a larger cell, which wasn't tried, might not hold the electron so. LAK's and HSE06's values are at r²SCAN's structure, and would differ at their own. No second code has repeated a film.", "lab_check": "Against the largest principal values at ten nuclei, of interstitial Zn in ZnSe, H in CaF₂, muonium in MgO and the radicals ZnH, GaO and InO, HSE06's median miss was 5%, with eight within 30%, which passes our bars of 15% and three quarters. r²SCAN's was 5%, and LAK's 6%. But the only Ga and In among them, in GaO and InO, were 46 and 68% too small in HSE06, 30 and 44% in r²SCAN, and 10 and 12% in LAK. We found no measured coupling of a vacancy, or in a film.", "series": "Hyperfine couplings: added H atoms in amorphous In–Ga–Zn oxide (In:Ga:Zn = 3:1:2)", "cell": {"name": "cell 5, site 79", "atoms_with_no_defect": "In36 Ga12 Zn24 O96", "side_Å": 13.01, "film's_density_g/cm³": 6.19}, "charge": "0", "hydrogen_is": "H on metal", "atoms_within_4_Å_of_the_defect_or_described_below,_by_their_numbers_in_this_cell,_xyz_in_Å": "H 168: 0.00 0.00 0.00; Zn 62: 1.69 0.07 -0.35; Zn 61: -0.17 1.05 1.57; O 79: -1.81 -0.11 0.93; O 111: 1.44 -1.87 0.31; O 149: 1.01 1.08 -1.93; O 74: 1.94 1.43 1.15; Zn 65: -2.37 -1.12 -0.70; O 133: -0.42 2.74 0.64; O 148: 0.28 -0.57 2.83; In 11: 0.06 -2.82 -0.98; O 162: -1.20 -1.61 -2.27; Zn 69: -1.47 -1.50 2.32; In 20: 0.17 -0.17 -3.32; O 160: -1.76 -2.84 0.16; In 2: 1.57 -2.23 2.36; O 112: 3.42 -0.26 -1.16; O 136: 1.49 -2.12 -2.60; In 24: 1.52 3.40 0.44; O 84: -1.33 1.57 3.25; O 138: -3.55 0.23 -1.51; Ga 45: -1.95 3.34 -0.06; In 8: -3.22 1.01 1.96; Ga 37: 2.22 2.11 -2.94", "about_this_form": ["This form is a minimum in r²SCAN, but not in HSE06. Relaxing it in HSE06 in our DFT code led to another structure, with a move of 1.4 Å and a formation energy about 2.6 eV lower, whose highest electron lies in the conduction band. All values here, HSE06's included, are at r²SCAN's structure."], "electrons": "one fewer than O²⁻, OH⁻, H⁻ and H₂ need, as with a neutral H atom or a hole on O", "spin's_spread": {"r²SCAN": 0.041, "LAK": 0.04, "HSE06": 0.036}, "atom_with_the_most_spin_in_its_sphere": {"r²SCAN": "H 168", "LAK": "H 168", "HSE06": "H 168"}, "nuclei,_which_are_any_H_and_the_atoms_with_the_most_spin_or_contact_density": [{"nucleus": "¹H of atom 168", "neighbours_(and_how_many_O_each_metal_has)": "Zn at 1.72 Å (4 O), Zn at 1.89 Å (5 O); nearest O at 2.04 and 2.38 Å", "spin_in_s,_p_and_d": {"r²SCAN": "0.214 0.001 0.000", "LAK": "0.216 0.001 0.000", "HSE06": "0.240 0.001 0.000"}, "isotropic_coupling_MHz": {"r²SCAN": 833, "LAK": 834, "HSE06": 916}, "principal_values_MHz": {"r²SCAN": [830, 831, 837], "LAK": [831, 833, 838], "HSE06": [913, 914, 921]}}, {"nucleus": "¹⁷O of atom 111", "neighbours_(and_how_many_O_each_metal_has)": "Zn at 2.06 Å (4 O), In at 2.09 Å (6 O), In at 2.12 Å (5 O)", "from_the_defect_Å": 2.38, "in_the_perfect_film": "Zn at 1.92 Å (4 O), In at 2.10 Å (6 O), In at 2.11 Å (5 O)", "moved_from_there_Å": 0.14, "spin_in_s,_p_and_d": {"r²SCAN": "0.007 0.115 0.000", "LAK": "0.007 0.118 0.000", "HSE06": "0.007 0.115 0.000"}, "isotropic_coupling_MHz": {"r²SCAN": -56, "LAK": -61, "HSE06": -51}, "principal_values_MHz": {"r²SCAN": [-34, -35, -100], "LAK": [-40, -40, -102], "HSE06": [-29, -30, -95]}}, {"nucleus": "¹⁷O of atom 79", "neighbours_(and_how_many_O_each_metal_has)": "Zn at 1.99 Å (4 O), Zn at 2.01 Å (5 O), In at 2.08 Å (6 O), Zn at 2.10 Å (5 O); H at 2.04 Å", "from_the_defect_Å": 2.04, "in_the_perfect_film": "Zn at 1.97 Å (4 O), Zn at 1.99 Å (5 O), In at 2.09 Å (5 O), Zn at 2.17 Å (6 O)", "moved_from_there_Å": 0.2, "spin_in_s,_p_and_d": {"r²SCAN": "0.009 0.100 0.000", "LAK": "0.009 0.112 0.000", "HSE06": "0.009 0.103 0.000"}, "isotropic_coupling_MHz": {"r²SCAN": -74, "LAK": -81, "HSE06": -76}, "principal_values_MHz": {"r²SCAN": [-55, -55, -113], "LAK": [-60, -61, -121], "HSE06": [-56, -56, -116]}}, {"nucleus": "⁶⁷Zn of atom 62", "neighbours": "O at 1.95, 1.99, 2.03 and 2.06 Å; H at 1.72 Å; nearest metal Zn at 2.84 Å", "from_the_defect_Å": 1.72, "in_the_perfect_film": "O at 1.92, 1.92, 1.94 and 2.14 Å; nearest metal Ga at 2.91 Å", "moved_from_there_Å": 0.18, "spin_in_s,_p_and_d": {"r²SCAN": "0.000 0.006 0.069", "LAK": "0.000 0.005 0.074", "HSE06": "0.000 0.009 0.061"}, "isotropic_coupling_MHz": {"r²SCAN": -2.4, "LAK": -3.7, "HSE06": -2.0}, "principal_values_MHz": {"r²SCAN": [-6.8, 16.5, -16.9], "LAK": [-8.4, 16.3, -19.1], "HSE06": [-7.3, -15.6, 17.0]}}, {"nucleus": "⁶⁷Zn of atom 61", "from_the_defect_Å": 1.89, "in_the_perfect_film": "O at 1.98, 2.07, 2.14, 2.17, 2.22 and 2.34 Å; nearest metal Ga at 2.85 Å", "moved_from_there_Å": 0.38, "spin_in_s,_p_and_d": {"r²SCAN": "-0.004 0.001 0.033", "LAK": "-0.004 0.001 0.034", "HSE06": "-0.004 0.003 0.028"}, "isotropic_coupling_MHz": {"r²SCAN": -17.9, "LAK": -16.3, "HSE06": -18.3}, "principal_values_MHz": {"r²SCAN": [-8.3, -21.7, -23.8], "LAK": [-6.4, -20.1, -22.3], "HSE06": [-9.0, -21.9, -23.9]}}, {"nucleus": "¹¹⁵In of atom 8", "neighbours": "O at 2.08, 2.10, 2.13, 2.21, 2.35 and 2.56 Å; nearest metal Zn at 3.08 Å", "from_the_defect_Å": 3.9, "in_the_perfect_film": "O at 2.09, 2.10, 2.11, 2.18 and 2.34 Å; nearest metal In at 3.04 Å", "moved_from_there_Å": 0.2, "spin_in_s,_p_and_d": {"r²SCAN": "0.003 0.003 0.002", "LAK": "0.002 0.004 0.002", "HSE06": "0.002 0.004 0.002"}, "isotropic_coupling_MHz": {"r²SCAN": 76.4, "LAK": 63.6, "HSE06": 55.5}, "principal_values_MHz": {"r²SCAN": [71.0, 71.6, 86.5], "LAK": [57.9, 58.4, 74.6], "HSE06": [50.1, 50.5, 66.0]}}, {"nucleus": "⁶⁹Ga of atom 37", "neighbours": "O at 1.89, 1.92, 1.95, 2.00 and 2.11 Å; nearest metal Zn at 2.81 Å", "from_the_defect_Å": 4.25, "in_the_perfect_film": "O at 1.90, 1.92, 1.97, 1.97 and 2.14 Å; nearest metal Zn at 2.91 Å", "moved_from_there_Å": 0.75, "spin_in_s,_p_and_d": {"r²SCAN": "0.002 0.003 0.002", "LAK": "0.002 0.003 0.002", "HSE06": "0.001 0.003 0.002"}, "isotropic_coupling_MHz": {"r²SCAN": 31.3, "LAK": 28.9, "HSE06": 24.7}, "principal_values_MHz": {"r²SCAN": [27.7, 28.9, 37.4], "LAK": [25.1, 26.3, 35.3], "HSE06": [21.4, 22.2, 30.5]}}, {"nucleus": "¹¹⁵In of atom 20", "neighbours": "O at 2.02, 2.05, 2.14, 2.25, 2.43 and 2.46 Å; nearest metal Ga at 3.09 Å", "from_the_defect_Å": 3.33, "in_the_perfect_film": "O at 2.05, 2.07, 2.12, 2.24, 2.32 and 2.48 Å; nearest metal Ga at 3.11 Å", "moved_from_there_Å": 0.08, "spin_in_s,_p_and_d": {"r²SCAN": "-0.001 -0.001 0.000", "LAK": "-0.001 -0.001 0.000", "HSE06": "-0.001 -0.001 0.000"}, "isotropic_coupling_MHz": {"r²SCAN": -18.3, "LAK": -25.1, "HSE06": -21.7}, "principal_values_MHz": {"r²SCAN": [-17.6, -18.6, -18.7], "LAK": [-24.4, -25.2, -25.7], "HSE06": [-21.1, -21.9, -22.0]}}], "ESR_pattern's_standard_deviation_mT": {"whole": {"r²SCAN": 17.1, "LAK": 16.7, "HSE06": 17.7}, "without_the_nucleus_that_adds_most": {"r²SCAN": 8.5, "LAK": 7.5, "HSE06": 6.7}}, "run_times": ["r²SCAN single point with spin, and hyperfine couplings, in VASP (169 atoms): 2,429 s on 16 vCPUs (AMD EPYC).", "LAK single point with spin, and hyperfine couplings, in VASP (169 atoms): 1,919 s on 16 vCPUs (Intel Xeon).", "HSE06 single point with spin, and hyperfine couplings, in VASP (169 atoms): 2,871 s on 32 vCPUs (AMD EPYC)."]}